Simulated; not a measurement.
{"formula": "SmOF", "space_group": "R-3m", "property": "phonon spectrum", "method": {"name": "harmonic phonons by finite displacements in r²SCAN", "program": "Our DFT code for the forces and phonopy 4.13 for the interpolation, with our own scripts for the force constants and sums", "known_error": "In our tests of r²SCAN on insulators without moments, the highest optical frequency at Γ, without any longitudinal shift, was typically 1.3% from the measured one (91 crystals) and the entropy at 298 K 1.2% (62), with nine in ten within about 6 and 4%, but one soft polar mode was 30% too low."}, "notes": ["The force constants are from frozen waves at 8 distinct wavevectors, on a superlattice that is at least 15 Å across.", "The LO–TO splitting is from Born charges and ε∞ found by perturbation theory in our DFT code with r²SCAN.", "The optical frequencies at Γ are without the shift of the longitudinal modes.", "The sums over the modes are given whether or not the crystal survives to each temperature, and leave out anharmonicity and thermal expansion.", "The sums also lack the part of the 4f electrons that are held in the core.", "An instability between the calculated wavevectors could be missed, as could a weak one to a uniform strain.", "The Debye temperature is that of a Debye spectrum with the same mean frequency, and can lie far from the usual one, which rests on the sound waves.", "The dispersion's lines are in the reciprocal axes of the conventional cell, and run from Γ up to the wave that doubles the primitive cell. A point with * is interpolated, which is least sure for the lowest branches, and can make a real mode imaginary. At ζ = 0 the longitudinal modes have their shift for that direction.", "Wavevectors q are in the reciprocal axes of the conventional cell.", "Our tests of these vibrations against measurement had no crystal with a partly filled 4f shell in the core.", "The remaining notes are on the crystal's structure and ground state.", "Sm is calculated as trivalent, with its 4f electrons held in the core, so their moment and levels are left out. Its PAW file is pslibrary's, regenerated with an added f projector that was set by agreement with VASP.", "Sm's empty 4f level may really lie below the conduction band, and narrow the gap.", "The gap in r²SCAN is usually too narrow, unless a real 4f level lies inside it."], "structure": {"cell": {"a": 3.898, "c": 19.401}, "sites": [["Sm", "6c", 0, 0, 0.2419], ["O", "6c", 0, 0, 0.1215], ["F", "6c", 0, 0, 0.3697]], "relaxed_in": "r²SCAN", "starting_structure": "a calculated one from the Materials Project"}, "values": {"has_imaginary_modes": false, "highest_frequency_cm-1": 566, "optical_frequencies_at_gamma_cm-1": [104, 104, 190, 219, 219, 233, 288, 288, 331, 402, 402, 448, 448, 454, 473], "highest_longitudinal_frequency_at_gamma_cm-1": 566, "frequencies_at_zone_boundary_cm-1": {"q = (0, 0, 3/2)": [59, 59, 92, 92, 114, 154, 222, 222, 282, 282, 331, 392, 406, 406, 446, 446, 451, 549], "q = (0, 1/2, 1)": [96, 101, 125, 129, 157, 196, 213, 225, 237, 300, 316, 331, 350, 380, 395, 444, 514, 549], "q = (1/2, 0, 1/2)": [100, 125, 137, 138, 185, 190, 214, 217, 243, 281, 287, 307, 356, 382, 412, 444, 514, 551]}, "dispersion_cm-1": {"(ζ, 0, 0)": {"ζ = 0": [0, 0, 0, 104, 104, 190, 219, 233, 288, 288, 299, 331, 402, 448, 448, 454, 473, 566], "ζ = 3/8*": [90, 103, 123, 152, 169, 178, 207, 218, 240, 287, 301, 326, 363, 374, 419, 446, 521, 549], "ζ = 3/4": [75, 82, 111, 123, 167, 179, 214, 216, 229, 303, 304, 318, 377, 403, 425, 447, 514, 559], "ζ = 9/8*": [60, 62, 94, 101, 125, 172, 219, 223, 270, 285, 317, 342, 401, 422, 436, 445, 495, 547], "ζ = 3/2": [96, 101, 125, 129, 157, 196, 213, 225, 237, 300, 316, 331, 350, 380, 395, 444, 514, 549]}, "(ζ, ζ, 0)": {"ζ = 0": [0, 0, 0, 104, 104, 190, 219, 233, 288, 288, 299, 331, 402, 448, 448, 454, 473, 566], "ζ = 1/6*": [79, 82, 120, 142, 166, 173, 211, 218, 226, 291, 302, 342, 375, 379, 427, 449, 525, 546], "ζ = 1/4": [101, 124, 129, 170, 178, 184, 188, 196, 230, 302, 304, 329, 352, 361, 406, 458, 530, 532], "ζ = 1/3*": [113, 118, 150, 170, 181, 185, 188, 218, 222, 295, 296, 311, 351, 370, 391, 463, 529, 531], "ζ = 1/2": [96, 101, 125, 129, 157, 196, 213, 225, 237, 300, 316, 331, 350, 380, 395, 444, 514, 549]}, "(0, 0, ζ)": {"ζ = 0": [0, 0, 0, 104, 104, 190, 219, 219, 288, 288, 331, 386, 402, 402, 448, 448, 454, 550], "ζ = 3/8*": [20, 20, 37, 103, 103, 186, 219, 219, 287, 287, 331, 387, 402, 402, 448, 448, 453, 550], "ζ = 3/4*": [39, 39, 71, 99, 99, 176, 220, 220, 285, 285, 331, 389, 404, 404, 447, 447, 453, 550], "ζ = 9/8*": [53, 53, 95, 95, 100, 162, 221, 221, 283, 283, 331, 391, 405, 405, 446, 446, 451, 549], "ζ = 3/2": [59, 59, 92, 92, 114, 154, 222, 222, 282, 282, 331, 392, 406, 406, 446, 446, 451, 549]}}, "density_of_states": {"bin_width_cm-1": 40, "percent_of_modes": [0, 3, 11, 9, 11, 14, 2, 13, 5, 9, 6, 6, 2, 9, 0]}, "mean_frequency_cm-1": 281, "mean_frequency_by_element_cm-1": {"Sm": 148, "O": 420, "F": 276}, "debye_temperature_of_the_mean_frequency_K": 539, "widest_gap_cm-1": 0, "zero_point_energy_meV_per_atom": 52.3, "vibrational_free_energy_meV_per_atom": {"50 K": 52, "100 K": 50, "200 K": 39, "298 K": 20, "600 K": -80, "1000 K": -269}, "vibrational_entropy_J_per_K_mol_atoms": {"50 K": 1.4, "100 K": 5.8, "200 K": 15.3, "298 K": 23.1, "600 K": 38.9, "1000 K": 51.3}, "isochoric_heat_capacity_J_per_K_mol_atoms": {"50 K": 3.4, "100 K": 9.7, "200 K": 17.7, "298 K": 21.0, "600 K": 23.8, "1000 K": 24.5}, "isochoric_specific_heat_at_298_K_J_per_g_K": 0.34, "mean_on_site_force_constant_N_per_m": {"Sm": 234, "O": 176, "F": 92}, "rms_displacement_along_one_axis_at_298_K_Å": {"Sm": 0.063, "O": 0.074, "F": 0.088}, "rms_displacement_along_one_axis_at_0_K_Å": {"Sm": 0.03, "O": 0.053, "F": 0.059}, "rms_displacement_by_axis_at_298_K_Å": {"Sm": {"c": 0.064, "perpendicular to c": 0.063}, "O": {"c": 0.076, "perpendicular to c": 0.073}, "F": {"c": 0.085, "perpendicular to c": 0.089}}}, "ground_state": {"method": "r²SCAN", "program": "our DFT code", "energy_above_hull_meV_per_atom": 0, "magnetic_order_without_4f_moments": "none"}, "notes_on_the_results": {"notes": ["The zone's boundary is listed only where a wave doubles the cell. The softest mode there has 91% of its kinetic energy on Sm, and moves the atoms mostly perpendicular to c. Sm moves furthest.", "The spectrum has no gap wider than 6 cm⁻¹."]}, "run_times": {"this_property": ["Our DFT code, r²SCAN single point, 44 runs: from 6 s (6 atoms, 128 k-points) to 38 s (24 atoms, 32 k-points) on 4 vCPUs (AMD EPYC), summing to 17 min.", "Our DFT code, r²SCAN DFPT permittivity and Born charges with their ground state (6 atoms, 108 k-points): 32 s on 4 vCPUs (AMD EPYC).", "phonopy, phonon spectrum and thermal properties from given force constants (6 atoms): 2 s on 4 vCPUs (Intel Xeon).", "phonopy, phonon density of states from given force constants (6 atoms): 2 s on 4 vCPUs (Intel Xeon).", "phonopy, phonon dispersion from given force constants (6 atoms): 1 s on 4 vCPUs (Intel Xeon).", "Together these used 72 vCPU-minutes."]}}